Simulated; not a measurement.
{"series": "Monolayers with La on the site of a cation", "what_changes": "the host", "about": "These values are gathered from the members' own records, and the series may have further members that aren't given here. A pair of members is compared in the methods that have both. The methods disagree on it if two put it in opposite orders, each by more than any stated margin, and it's otherwise too close to tell if one is within that margin. Signs are counted likewise. A percentage is null where the mean size is within the margin. Agreement between methods doesn't show that they're right.", "quantities": [{"quantity": "the neutral defect's formation energy, with every element from its own phase, in eV", "methods_and_checks": ["Plane-wave DFT, of single defects or pairs in free-standing monolayers, in cells of 72 to 252 sites at Γ, with no spin–orbit coupling. Each charge's lowest shape and spin was searched for, and charged cells are corrected to a lone defect. HSE06, r²SCAN+rVV10 and rev-vdW-DF2 are relaxed on their own lattices. The screened hybrid, whose exact exchange follows the sheet's screening, is a single point on HSE06's structure. X_Y is X on a site of Y, v a vacancy, ad an adatom and i an interstitial. The levels missed their lab check, by about 15% of the gap against 12 that were measured on substrates, and ordered those no better than chance. HSE06's type of doping was right in 24 of 26 cases. No formation energy was checked against a measurement."], "members": [{"member": "La_Mo in MoS₂", "HSE06": 2.87, "r²SCAN+rVV10": 2.39, "rev-vdW-DF2": 2.56}, {"member": "La_W in WS₂", "HSE06": 2.74, "r²SCAN+rVV10": 2.33, "rev-vdW-DF2": 2.44}, {"member": "La_W in WSe₂", "HSE06": 1.28, "r²SCAN+rVV10": 0.92, "rev-vdW-DF2": 1.15}, {"member": "La_Mo in MoSe₂", "note": "At the charge 0, r²SCAN+rVV10 has another shape or spin than HSE06, and rev-vdW-DF2 starts from that.", "HSE06": 1.55, "r²SCAN+rVV10": 1.19, "rev-vdW-DF2": 1.48}, {"member": "La_Mo in MoTe₂", "HSE06": 0.02, "r²SCAN+rVV10": -0.21, "rev-vdW-DF2": 0.18}, {"member": "La_B in h-BN", "note": "The defect bends or strains the whole cell, so its energies depend on the cell's size, and a substrate would change them.", "HSE06": 2.8, "r²SCAN+rVV10": 2.64, "rev-vdW-DF2": 2.6}, {"member": "La_Hf in HfS₂", "note": "A carrier spreads over the cell, so this value depends on the cell's size. In r²SCAN+rVV10 it moves by +0.20 eV from Γ to the zone's boundary.", "HSE06": 1.43, "r²SCAN+rVV10": 1.16, "rev-vdW-DF2": 0.87}, {"member": "La_Pt in PtSe₂", "note": "Its reservoir is a metal that HSE06 suits poorly.", "HSE06": -2.28, "r²SCAN+rVV10": -2.82, "rev-vdW-DF2": -2.65}, {"member": "La_Sn in SnS₂", "note": "At the charge 0, r²SCAN+rVV10 has another shape or spin than HSE06, and rev-vdW-DF2 starts from that.", "HSE06": -2.08, "r²SCAN+rVV10": -2.08, "rev-vdW-DF2": -2.14}], "agreement": {"margin": 0.1, "all methods": {"on_each_member's_sign": {"agree": 8, "disagree": 1}, "on_each_pair's_order": {"agree": 31, "disagree": 1, "too_close_to_tell": 4}}, "r²SCAN+rVV10 against HSE06": {"on_each_member's_sign": {"agree": 8, "disagree": 0, "too_close_to_tell": 1}, "on_each_pair's_order": {"agree": 32, "disagree": 0, "too_close_to_tell": 4}, "mean_difference": -0.312, "mean_absolute_difference_as_percent_of_the_mean_size": 16.5, "mean_absolute_difference_in_changes_between_members_as_percent_of_their_mean_size": 8.7}, "rev-vdW-DF2 against HSE06": {"on_each_member's_sign": {"agree": 8, "disagree": 0, "too_close_to_tell": 1}, "on_each_pair's_order": {"agree": 33, "disagree": 1, "too_close_to_tell": 2}, "mean_difference": -0.204, "mean_absolute_difference_as_percent_of_the_mean_size": 12.7, "mean_absolute_difference_in_changes_between_members_as_percent_of_their_mean_size": 10.9}}}, {"quantity": "the (+1/0) level, in eV above the middle of each method's own gap", "methods_and_checks": ["Plane-wave DFT, of single defects or pairs in free-standing monolayers, in cells of 72 to 252 sites at Γ, with no spin–orbit coupling. Each charge's lowest shape and spin was searched for, and charged cells are corrected to a lone defect. HSE06, r²SCAN+rVV10 and rev-vdW-DF2 are relaxed on their own lattices. The screened hybrid, whose exact exchange follows the sheet's screening, is a single point on HSE06's structure. X_Y is X on a site of Y, v a vacancy, ad an adatom and i an interstitial. The levels missed their lab check, by about 15% of the gap against 12 that were measured on substrates, and ordered those no better than chance. HSE06's type of doping was right in 24 of 26 cases. No formation energy was checked against a measurement."], "members": [{"member": "La_Mo in MoS₂", "note": "HSE06's gap is 2.22 eV.", "HSE06": -1.05, "screened hybrid": -1.0, "r²SCAN+rVV10": -0.97, "rev-vdW-DF2": -0.94}, {"member": "La_W in WS₂", "note": "HSE06's gap is 2.36 eV.", "HSE06": -1.16, "screened hybrid": -1.12, "r²SCAN+rVV10": -1.06, "rev-vdW-DF2": -1.03}, {"member": "La_W in WSe₂", "note": "HSE06's gap is 2.08 eV.", "HSE06": -1.17, "screened hybrid": -1.13, "r²SCAN+rVV10": -1.06, "rev-vdW-DF2": -1.0}, {"member": "La_Mo in MoSe₂", "note": "HSE06's gap is 1.98 eV. At the charge +1, r²SCAN+rVV10 has another shape or spin than HSE06, and rev-vdW-DF2 starts from that. At the charge 0, r²SCAN+rVV10 has another shape or spin than HSE06, and rev-vdW-DF2 starts from that.", "HSE06": -1.12, "screened hybrid": -1.08, "r²SCAN+rVV10": -1.0, "rev-vdW-DF2": -0.94}, {"member": "La_Mo in MoTe₂", "note": "HSE06's gap is 1.57 eV.", "HSE06": -0.94, "screened hybrid": -0.88, "r²SCAN+rVV10": -0.82, "rev-vdW-DF2": -0.69}, {"member": "La_B in h-BN", "note": "HSE06's gap is 5.67 eV.", "HSE06": -3.13, "screened hybrid": -2.94, "r²SCAN+rVV10": -3.05}, {"member": "La_Hf in HfS₂", "note": "HSE06's gap is 2.18 eV. A carrier spreads over the cell at one of the two charges, so this value depends on the cell's size. In r²SCAN+rVV10 it moves by +0.08 eV from Γ to the zone's boundary. In HSE06 the charge 0 is never the lowest (negative U).", "HSE06": -0.6, "screened hybrid": -0.78, "r²SCAN+rVV10": -1.11, "rev-vdW-DF2": -1.14}, {"member": "La_Pt in PtSe₂", "note": "HSE06's gap is 1.98 eV.", "HSE06": -0.86, "screened hybrid": -0.76, "r²SCAN+rVV10": -0.71, "rev-vdW-DF2": -0.63}, {"member": "La_Sn in SnS₂", "note": "HSE06's gap is 2.52 eV. At the charge 0, r²SCAN+rVV10 has another shape or spin than HSE06, and rev-vdW-DF2 starts from that. In HSE06 the charge 0 is never the lowest (negative U).", "HSE06": 0.33, "screened hybrid": 0.17, "r²SCAN+rVV10": -0.06, "rev-vdW-DF2": 0.03}], "agreement": {"margin": 0.1, "all methods": {"on_each_member's_sign": {"agree": 8, "disagree": 0, "too_close_to_tell": 1}, "on_each_pair's_order": {"agree": 23, "disagree": 6, "too_close_to_tell": 7}}, "screened hybrid against HSE06": {"on_each_member's_sign": {"agree": 9, "disagree": 0}, "on_each_pair's_order": {"agree": 29, "disagree": 0, "too_close_to_tell": 7}, "mean_difference": 0.02, "mean_absolute_difference_as_percent_of_the_mean_size": 8.3, "mean_absolute_difference_in_changes_between_members_as_percent_of_their_mean_size": 14.1}, "r²SCAN+rVV10 against HSE06": {"on_each_member's_sign": {"agree": 8, "disagree": 0, "too_close_to_tell": 1}, "on_each_pair's_order": {"agree": 23, "disagree": 4, "too_close_to_tell": 9}, "mean_difference": -0.0156, "mean_absolute_difference_as_percent_of_the_mean_size": 16.0, "mean_absolute_difference_in_changes_between_members_as_percent_of_their_mean_size": 26.2}, "rev-vdW-DF2 against HSE06": {"on_each_member's_sign": {"agree": 7, "disagree": 0, "too_close_to_tell": 1}, "on_each_pair's_order": {"agree": 15, "disagree": 6, "too_close_to_tell": 7}, "mean_difference": 0.0288, "mean_absolute_difference_as_percent_of_the_mean_size": 26.4, "mean_absolute_difference_in_changes_between_members_as_percent_of_their_mean_size": 59.4}}}, {"quantity": "the (0/-1) level, in eV above the middle of each method's own gap", "methods_and_checks": ["Plane-wave DFT, of single defects or pairs in free-standing monolayers, in cells of 72 to 252 sites at Γ, with no spin–orbit coupling. Each charge's lowest shape and spin was searched for, and charged cells are corrected to a lone defect. HSE06, r²SCAN+rVV10 and rev-vdW-DF2 are relaxed on their own lattices. The screened hybrid, whose exact exchange follows the sheet's screening, is a single point on HSE06's structure. X_Y is X on a site of Y, v a vacancy, ad an adatom and i an interstitial. The levels missed their lab check, by about 15% of the gap against 12 that were measured on substrates, and ordered those no better than chance. HSE06's type of doping was right in 24 of 26 cases. No formation energy was checked against a measurement."], "members": [{"member": "La_Mo in MoS₂", "note": "HSE06's gap is 2.22 eV.", "HSE06": 0.0, "screened hybrid": 0.02, "r²SCAN+rVV10": -0.04, "rev-vdW-DF2": -0.15}, {"member": "La_W in WS₂", "note": "HSE06's gap is 2.36 eV.", "HSE06": -0.1, "screened hybrid": -0.08, "r²SCAN+rVV10": -0.1, "rev-vdW-DF2": -0.21}, {"member": "La_W in WSe₂", "note": "HSE06's gap is 2.08 eV. At the charge -1, r²SCAN+rVV10 has another shape or spin than HSE06, and rev-vdW-DF2 starts from that.", "HSE06": -0.09, "screened hybrid": -0.06, "r²SCAN+rVV10": -0.05, "rev-vdW-DF2": -0.11}, {"member": "La_Mo in MoSe₂", "note": "HSE06's gap is 1.98 eV. At the charge 0, r²SCAN+rVV10 has another shape or spin than HSE06, and rev-vdW-DF2 starts from that.", "HSE06": -0.02, "screened hybrid": 0.01, "r²SCAN+rVV10": 0.01, "rev-vdW-DF2": -0.09}, {"member": "La_Mo in MoTe₂", "note": "HSE06's gap is 1.57 eV.", "HSE06": -0.06, "screened hybrid": 0.0, "r²SCAN+rVV10": 0.01, "rev-vdW-DF2": -0.04}, {"member": "La_B in h-BN", "note": "HSE06's gap is 5.67 eV. In HSE06, the screened hybrid, r²SCAN+rVV10, rev-vdW-DF2, r²SCAN+rVV10 with spin–orbit coupling and r²SCAN+rVV10 in the large cell electrons reach far into the cell's vacuum, so that state may not be bound.", "HSE06": 2.31, "screened hybrid": 2.51, "r²SCAN+rVV10": 1.98, "rev-vdW-DF2": 2.09}, {"member": "La_Hf in HfS₂", "note": "HSE06's gap is 2.18 eV. A carrier spreads over the cell, so this is a shallow, band-like level whose depth is mostly set by the cell's size, above all in the screened hybrid. In r²SCAN+rVV10 it moves by -0.16 eV from Γ to the zone's boundary. In HSE06 the charge 0 is never the lowest (negative U).", "HSE06": -0.8, "screened hybrid": -0.83, "r²SCAN+rVV10": -0.57, "rev-vdW-DF2": -0.37}, {"member": "La_Pt in PtSe₂", "note": "HSE06's gap is 1.98 eV.", "HSE06": -0.1, "screened hybrid": 0.03, "r²SCAN+rVV10": 0.08, "rev-vdW-DF2": 0.19}, {"member": "La_Sn in SnS₂", "note": "HSE06's gap is 2.52 eV. At the charge 0, r²SCAN+rVV10 has another shape or spin than HSE06, and rev-vdW-DF2 starts from that. In HSE06 the charge 0 is never the lowest (negative U).", "HSE06": -0.62, "screened hybrid": -0.65, "r²SCAN+rVV10": -0.54, "rev-vdW-DF2": -0.33}], "agreement": {"margin": 0.1, "all methods": {"on_each_member's_sign": {"agree": 3, "disagree": 0, "too_close_to_tell": 6}, "on_each_pair's_order": {"agree": 20, "disagree": 0, "too_close_to_tell": 16}}, "screened hybrid against HSE06": {"on_each_member's_sign": {"agree": 3, "disagree": 0, "too_close_to_tell": 6}, "on_each_pair's_order": {"agree": 21, "disagree": 0, "too_close_to_tell": 15}, "mean_difference": 0.0478, "mean_absolute_difference_as_percent_of_the_mean_size": 13.4, "mean_absolute_difference_in_changes_between_members_as_percent_of_their_mean_size": 10.3}, "r²SCAN+rVV10 against HSE06": {"on_each_member's_sign": {"agree": 3, "disagree": 0, "too_close_to_tell": 6}, "on_each_pair's_order": {"agree": 20, "disagree": 0, "too_close_to_tell": 16}, "mean_difference": 0.0289, "mean_absolute_difference_as_percent_of_the_mean_size": 24.4, "mean_absolute_difference_in_changes_between_members_as_percent_of_their_mean_size": 21.4}, "rev-vdW-DF2 against HSE06": {"on_each_member's_sign": {"agree": 3, "disagree": 0, "too_close_to_tell": 6}, "on_each_pair's_order": {"agree": 20, "disagree": 0, "too_close_to_tell": 16}, "mean_difference": 0.0511, "mean_absolute_difference_as_percent_of_the_mean_size": 39.0, "mean_absolute_difference_in_changes_between_members_as_percent_of_their_mean_size": 33.2}}}]}